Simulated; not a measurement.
{"material": "I4/mmm TiGa₃(001) on Pm-3m VTc(100)", "family": "joints between two conductors", "design": {"substrate": "VTc", "film": "TiGa3", "fit": 1}, "method": "One abrupt interface between two stoichiometric slabs in vacuum, at 0 K, with the film strained to the substrate. Indices are on the axes of each space group's standard setting. Each crystal was relaxed beforehand in r²SCAN+rVV10 in VASP. The learned potential PET-MAD ranked its faces and endings, and with D3 chose the arrangement, and but for magnetic metals and some other magnets set the film's thinning and inner displacements and each slab's far face, which DFT holds as they are. r²SCAN+rVV10 in our DFT code (PAW, 480 eV, dipole correction) relaxed up to 6 Å on each side of the interface, and the same atoms of each slab alone, for up to three pairs of endings. The values are those of the pair with the highest work of separation less the cost of its two cuts, which is the potential's less what the bare slabs gain in DFT.", "check_against_measurements": {"summary": "The works were compared with published values for 30 pairs. The 6 pairs of solid elements, whose values rest on estimated surface energies, were 0.27 J/m² off (root mean square), but the 24 of a metal on a carbide, nitride or boride, mostly measured as liquid drops and then raised by 28% (the median by which the solid metals' calculated surface energies exceed their liquids' measured surface tensions), were 1.3 J/m² too high on average, and their differences hardly beat predicting none (1.15 against 1.26 J/m²). The work functions of 41 faces, nearly all of elements, were 0.31 eV off, and 0.11 eV too low on average. Works between other compounds, and the distance, are unchecked. About a fifth of the library was added after this comparison: most of its magnets, ordered alloys and semimetals, every crystal of over 24 atoms, and those with Pr, Nd or a noble gas.", "properties": {"work of separation": {"bar": "missed, with an error in a change of 1.18 J/m², against a bar of 0.45 and 1.44 for predicting no change", "least_change_taken_as_resolved": "1.45 J/m²"}, "contact potential": {"bar": "missed, with an error in a change of 0.41 eV, against a bar of 0.30 and 0.82 for predicting no change", "least_change_taken_as_resolved": "0.45 eV"}}}, "warnings": ["Nothing tests how far the two crystals would react in time, or whether this interface could be grown. Other faces, endings or oxygen contents can give very different values."], "caution": "Some of these results are doubtful; see the notes after them.", "substrate": {"formula": "VTc", "space_group": "Pm-3m", "lattice_lengths_A": [3.003, 3.003, 3.003], "face": "(100)", "cells_in_the_ending": 1, "outer_planes_before_relaxing": "Tc, V at 1.5 Å", "on_the_relaxed_bare_face": "each element's outermost atom lies at a depth of 0.0 Å for Tc and 1.3 Å for V", "bare_work_function_eV": 4.1}, "film": {"formula": "TiGa3", "space_group": "I4/mmm", "lattice_lengths_A": [3.751, 3.751, 8.709], "face": "(001)", "cells_in_the_ending": 1, "outer_planes_before_relaxing": "TiGa, Ga₂ at 2.2 Å", "on_the_relaxed_bare_face": "each element's outermost atom lies at a depth of 0.0 Å for Ga and 0.3 Å for Ti", "note": "The lattice lengths are the unstrained crystal's, and the bare levels the strained film's.", "bare_work_function_eV": 4.28}, "fit": "5 cells of TiGa₃(001) on 8 of VTc(100), with [2-10] along [011], in 72.1 Å² and 124 atoms; the film is strained by +1.3% and +1.3% in the plane and −0.7% along its normal", "values": {"work_of_separation_J_per_m2": 4.61, "shortest_distance_across_A": 2.47, "contact_potential_eV": 0.18}, "standard_errors": {}, "definitions": {"work_of_separation_J_per_m2": "The energy to part the interface into two relaxed slabs, with the film still strained.", "shortest_distance_across_A": "The shortest distance between an atom of the substrate and one of the film.", "contact_potential_eV": "The film's work function less the substrate's, on the bare faces that join."}, "search": ["the learned potential PET-MAD, with D3's dispersion, relaxed 32 placings of 4 pairs of endings, and has a work of separation of 5.17 J/m² for this one", "VTc ends, before relaxing and in one cell of its face, in Tc, V at 1.5 Å", "TiGa₃ ends, before relaxing and in one cell of its face, in TiGa, Ga₂ at 2.2 Å"], "other_endings": ["in the same DFT with VTc ending in V, Tc at 1.5 Å, which ranks 0.63 J/m² behind: contact potential +0.39 eV and work of separation 4.00 J/m², with a bare work function of 3.89 eV for VTc and Ga–V nearest across (its joined cell's furthest atom, of Ga, moved 1.06 Å)", "in the same DFT with TiGa₃ ending in Ga₂, TiGa at 2.2 Å, which ranks 0.65 J/m² behind: contact potential +0.51 eV and work of separation 4.00 J/m², with a bare work function of 4.61 eV for TiGa₃ and Ga–Tc nearest across (its joined cell's furthest atom, of Ga, moved 0.37 Å)"], "bonding": "shortest distance across 2.47 Å (Ga–Tc, the film's atom first); contacts within 1.17 times their covalent radii and 0.7 Å of both atoms' shortest: Ga–Tc 19.4 per nm² at 2.47–2.72 Å, Ti–Tc 27.7 per nm² at 2.48–3.09 Å, Ga–V 4.2 per nm² at 2.89–3.02 Å, Ti–V 5.5 per nm² at 3.05–3.13 Å", "structure": {"cell_A": [[6.006, 6.006, 0.0], [-6.006, 6.006, 0.0], [0.0, 0.0, 36.0]], "symbols": "V Tc V Tc V Tc V Tc V Tc V Tc V Tc V Tc V Tc V Tc V Tc V Tc V Tc V Tc V Tc V Tc V Tc V Tc V Tc V Tc V Tc V Tc V Tc V Tc V Tc V Tc V Tc V Tc V Tc V Tc V Tc V Tc Ga Ga Ti Ga Ga Ga Ti Ga Ga Ga Ti Ga Ga Ga Ti Ga Ga Ga Ti Ga Ga Ga Ti Ga Ga Ga Ti Ga Ga Ga Ti Ga Ga Ga Ti Ga Ga Ga Ti Ga Ga Ga Ti Ga Ga Ga Ti Ga Ga Ga Ti Ga Ga Ga Ti Ga Ga Ga Ti Ga", "substrate_atoms": 64, "positions_from_the_learned_potential_A": [[-3.0, 3.0, 6.5], [-1.5, 4.51, 7.78], [-3.0, 3.0, 9.37], [-1.5, 4.5, 10.81], [3.0, 9.01, 12.32], [-1.5, 4.51, 13.76], [-3.0, 3.0, 15.28], [-1.47, 4.49, 16.68], [-3.0, 6.01, 6.5], [-1.5, 7.51, 7.78], [-3.0, 6.01, 9.37], [-1.5, 7.51, 10.81], [-3.0, 6.01, 12.33], [-1.5, 7.51, 13.82], [-2.99, 6.02, 15.31], [-1.5, 7.5, 16.83], [-6.0, 6.01, 6.5], [1.5, 1.5, 7.78], [-0.0, 0.0, 9.37], [1.5, 1.5, 10.81], [-0.0, 12.01, 12.32], [-4.5, 7.51, 13.77], [6.0, 6.0, 15.31], [1.53, 1.54, 16.7], [0.0, 3.0, 6.5], [1.5, 4.51, 7.78], [-0.0, 3.0, 9.37], [1.5, 4.5, 10.81], [0.0, 3.0, 12.32], [1.51, 4.51, 13.77], [0.0, 3.0, 15.27], [1.5, 4.52, 16.69], [0.0, 6.01, 6.5], [1.5, 7.51, 7.78], [-0.0, 6.01, 9.37], [1.5, 7.51, 10.81], [0.0, 6.01, 12.32], [1.5, 7.51, 13.79], [-0.01, 6.01, 15.31], [1.5, 7.52, 16.75], [0.0, 9.01, 6.5], [-4.51, 4.51, 7.78], [-0.0, 9.01, 9.37], [-4.5, 4.5, 10.81], [-0.0, 9.01, 12.33], [1.5, 10.51, 13.78], [-0.02, 9.01, 15.33], [1.5, 10.49, 16.72], [-3.0, 9.01, 6.5], [4.5, 4.51, 7.78], [3.0, 3.0, 9.37], [4.5, 4.5, 10.81], [-3.0, 9.01, 12.33], [4.5, 4.5, 13.83], [-2.98, 9.02, 15.35], [-1.48, 10.52, 16.86], [3.01, 6.01, 6.5], [-1.5, 1.5, 7.78], [3.0, 6.01, 9.37], [-1.5, 1.5, 10.81], [3.0, 6.0, 12.33], [4.51, 7.5, 13.78], [3.02, 6.01, 15.32], [-1.48, 1.5, 16.73], [-1.82, 2.9, 29.5], [1.78, 7.71, 29.5], [3.58, 7.1, 27.29], [2.38, 9.5, 27.38], [1.78, 7.71, 25.2], [-1.82, 2.9, 25.2], [2.38, 9.54, 23.04], [3.56, 7.13, 23.05], [-1.8, 2.86, 20.92], [1.77, 7.79, 20.57], [-5.76, 6.22, 18.36], [-3.06, 5.83, 18.18], [-4.23, 7.71, 29.5], [5.38, 6.51, 29.5], [-4.83, 5.9, 27.29], [-0.02, 2.3, 27.38], [5.39, 6.51, 25.2], [-4.22, 7.71, 25.2], [-0.05, 2.29, 23.01], [-4.83, 5.91, 23.07], [-4.26, 7.6, 20.74], [5.42, 6.56, 21.01], [0.09, 5.74, 18.4], [-0.06, 3.0, 18.26], [2.98, 5.31, 29.5], [0.58, 4.11, 29.5], [2.38, 3.5, 27.29], [1.18, 5.9, 27.38], [0.58, 4.1, 25.2], [2.98, 5.3, 25.2], [1.22, 5.91, 23.05], [2.32, 3.47, 23.16], [2.72, 5.34, 20.96], [0.6, 3.92, 20.78], [0.14, 8.97, 18.34], [2.94, 6.11, 18.23], [0.58, 10.11, 29.5], [-1.83, 8.91, 29.5], [-0.02, 8.3, 27.29], [-1.22, 10.71, 27.38], [-1.82, 8.91, 25.2], [0.58, 10.11, 25.2], [-1.25, 10.72, 23.08], [0.01, 8.3, 23.09], [0.68, 10.09, 20.93], [-1.95, 8.96, 21.22], [-2.87, 3.03, 18.39], [4.62, 4.7, 19.52], [-0.62, 6.51, 29.5], [-3.03, 5.31, 29.5], [-1.22, 4.7, 27.29], [-2.42, 7.1, 27.38], [-3.02, 5.3, 25.2], [-0.62, 6.51, 25.2], [-2.43, 7.06, 23.04], [-1.2, 4.67, 23.12], [-0.42, 6.33, 21.13], [-2.98, 5.24, 20.87], [2.67, 3.17, 18.51], [-1.68, 7.39, 19.41]], "relaxed_positions_A": [[-3.0, 3.0, 6.5], [-1.5, 4.51, 7.78], [-3.0, 3.0, 9.37], [-1.5, 4.5, 10.81], [3.0, 9.0, 12.33], [-1.5, 4.5, 13.77], [-3.01, 2.98, 15.3], [-1.47, 4.46, 16.71], [-3.0, 6.01, 6.5], [-1.5, 7.51, 7.78], [-3.0, 6.01, 9.37], [-1.5, 7.51, 10.81], [-3.0, 6.0, 12.35], [-1.5, 7.5, 13.82], [-3.0, 6.0, 15.34], [-1.5, 7.49, 16.84], [-6.0, 6.01, 6.5], [1.5, 1.5, 7.78], [-0.0, 0.0, 9.37], [1.5, 1.5, 10.81], [0.0, 12.01, 12.34], [-4.5, 7.49, 13.78], [6.01, 5.98, 15.34], [1.53, 1.53, 16.73], [0.0, 3.0, 6.5], [1.5, 4.51, 7.78], [-0.0, 3.0, 9.37], [1.5, 4.5, 10.81], [-0.0, 3.0, 12.35], [1.51, 4.5, 13.77], [0.0, 2.98, 15.3], [1.49, 4.5, 16.72], [0.0, 6.01, 6.5], [1.5, 7.51, 7.78], [-0.0, 6.01, 9.37], [1.5, 7.51, 10.81], [0.0, 6.0, 12.34], [1.5, 7.5, 13.79], [-0.01, 6.01, 15.32], [1.48, 7.5, 16.76], [0.0, 9.01, 6.5], [-4.51, 4.51, 7.78], [-0.0, 9.01, 9.37], [-4.5, 4.5, 10.81], [-0.0, 9.0, 12.35], [1.5, 10.5, 13.79], [-0.02, 8.99, 15.35], [1.5, 10.46, 16.75], [-3.0, 9.01, 6.5], [4.5, 4.51, 7.78], [3.0, 3.0, 9.37], [4.5, 4.5, 10.81], [-3.0, 9.01, 12.35], [4.51, 4.49, 13.83], [-2.98, 9.01, 15.36], [-1.48, 10.5, 16.86], [3.01, 6.01, 6.5], [-1.5, 1.5, 7.78], [3.0, 6.01, 9.37], [-1.5, 1.5, 10.81], [3.01, 6.0, 12.36], [4.51, 7.49, 13.78], [3.03, 5.99, 15.35], [-1.48, 1.49, 16.75], [-1.82, 2.94, 29.61], [1.78, 7.75, 29.6], [3.58, 7.14, 27.4], [2.39, 9.55, 27.49], [1.79, 7.75, 25.31], [-1.82, 2.94, 25.31], [2.4, 9.61, 23.12], [3.56, 7.19, 23.09], [-1.81, 2.92, 20.98], [1.83, 7.8, 20.69], [-5.75, 6.21, 18.39], [-3.05, 5.79, 18.22], [-4.22, 7.75, 29.61], [5.38, 6.55, 29.6], [-4.82, 5.94, 27.4], [-0.02, 2.34, 27.49], [5.39, 6.55, 25.31], [-4.22, 7.75, 25.31], [-0.06, 2.34, 23.09], [-4.84, 5.97, 23.14], [-4.25, 7.68, 20.89], [5.42, 6.6, 21.06], [0.07, 5.7, 18.43], [-0.08, 2.98, 18.32], [2.99, 5.35, 29.61], [0.58, 4.15, 29.6], [2.38, 3.54, 27.4], [1.18, 5.94, 27.49], [0.59, 4.14, 25.31], [2.99, 5.35, 25.31], [1.22, 5.96, 23.14], [2.32, 3.52, 23.21], [2.74, 5.37, 21.04], [0.57, 3.98, 20.83], [0.15, 8.93, 18.4], [2.92, 6.08, 18.26], [0.58, 10.15, 29.61], [-1.82, 8.95, 29.6], [-0.02, 8.34, 27.4], [-1.22, 10.75, 27.49], [-1.82, 8.95, 25.31], [0.59, 10.15, 25.31], [-1.25, 10.77, 23.14], [0.03, 8.36, 23.16], [0.7, 10.1, 20.99], [-1.89, 8.96, 21.29], [-2.88, 2.99, 18.42], [4.63, 4.69, 19.57], [-0.62, 6.55, 29.61], [-3.02, 5.35, 29.6], [-1.22, 4.74, 27.4], [-2.42, 7.14, 27.49], [-3.02, 5.35, 25.31], [-0.62, 6.55, 25.31], [-2.41, 7.12, 23.13], [-1.19, 4.73, 23.16], [-0.4, 6.42, 21.18], [-2.98, 5.33, 20.96], [2.61, 3.2, 18.58], [-1.74, 7.38, 19.43]], "largest_force_eV_per_A": 0.037}, "notes_on_the_results": {"warnings": ["The joined cell has rearranged, moving an atom of Ga in TiGa₃ by 2.4 Å, and another search could end elsewhere.", "The crystals have begun to react or mix, and the values include that. These atoms have lost at least half of their shortest bonds to their own crystal, and are bonded to the other: 1 Ti of TiGa₃ (from Ga to Tc)."]}, "run_times": ["structure search with the learned potential PET-MAD and D3 (124 atoms): 259 s on 16 vCPUs (AMD EPYC).", "r²SCAN+rVV10 relaxation of a slab in our DFT code, 7 runs (60 to 124 atoms): 82 to 489 s each on 16 vCPUs (Intel Xeon).", "r²SCAN+rVV10 single point of a slab in our DFT code, 7 runs (60 to 124 atoms): 85 to 629 s each on 16 vCPUs (Intel Xeon)."]}